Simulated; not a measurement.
{"formula": "K2UTcO6", "space_group": "Fm-3m", "property": "relaxed structure and formation energy", "method": {"name": "r²SCAN", "program": "dft", "known_error": "On compounds of Pa to Cm in our tests, with or without rVV10, it missed over 50 measured formation enthalpies by 0.07 to 0.08 eV per atom and 147 volumes by 2.2% on average. Its competing phases and elements may have used any of our builds. Put on one zero, their energies agreed within 0.13 meV per atom in nine of ten, but about one magnetic run in fifty ended in another state."}, "notes": ["A learned potential took the relaxation's first steps, and DFT finished it. No distortion of lower symmetry was looked for, except any that an order of spins or orbitals brings, so the crystal may be unstable against one.", "The values with spin–orbit coupling rest on a further run, with no atom moved and the spins started along c. All the others leave it out. With Pa to Cm we haven't tested the coupling's effect on the formation energy against measurement, and it can differ much between functionals and between programs.", "The hull is built from a list of measured and predicted phases of these elements, in the same method. Most of those were relaxed by a learned potential and then loosely by DFT, which in a few left the potential's cell as it was.", "In our tests the cohesive energies of 22 transition metals missed by 0.4 eV per atom on average, and a compound carries its elements' errors in proportion.", "In our tests the cohesive energies of Th to Cm missed by up to 1 eV per atom.", "The density takes Tc's mass number as 98.", "The formation energy is relative to bcc K, α-U, hcp Tc and O₂ molecules.", "Our list of phases has no other structure of this formula, so none was compared.", "Its gap is called direct or indirect in the zone of the magnetic cell, which is twice as large as the crystal's primitive cell and folds its bands.", "With spin–orbit coupling a gap in r²SCAN is usually too narrow, so it needn't be nearer the real one than the gap without.", "r²SCAN can choose the wrong magnetic order, or give one to a crystal that really has none."], "caution": "Some of these results are doubtful; see the notes after them.", "values": {"formation_energy_eV_per_atom": -2.521, "energy_above_hull_meV_per_atom": 0, "cohesive_energy_eV_per_atom": 5.57, "band_gap_eV": 0.62, "gap_is_direct": false, "least_direct_gap_eV": 0.64, "density_g_per_cm3": 6.16, "volume_Å3_per_atom": 13.74, "magnetic_order": "antiferromagnetic", "kind_of_order_is_decided_in_this_method": true, "net_moment_μB_per_formula_unit": 0.0, "formation_energy_with_spin_orbit_eV_per_atom": -2.546, "band_gap_with_spin_orbit_eV": 0.46, "dimensions_of_bonding": 3, "is_polar": false, "nearest_neighbours_Å": {"Tc–O": 2.01, "U–O": 2.09, "K–O": 2.9}, "neighbours": {"K": "12 O at 2.90 Å [KO₁₂ cuboctahedron]", "U": "6 O at 2.09 Å [UO₆ octahedron]", "Tc": "6 O at 2.01 Å [TcO₆ octahedron]", "O": "1 Tc at 2.01 Å, 1 U at 2.09 Å and 4 K at 2.90 Å"}, "shortest_distances_of_other_pairs_Å": {"K–U": 3.55, "K–Tc": 3.55}, "lowest_mixture_of_other_formulas": [{"formula": "KUO3", "space_group": "Pm-3m", "share_of_atoms": 0.5, "formation_energy_eV_per_atom": -3.201, "structure_is_from": "the Materials Project"}, {"formula": "K3Tc2O8", "space_group": "R-3m", "share_of_atoms": 0.325, "formation_energy_eV_per_atom": -1.864, "structure_is_by_analogy": true}, {"formula": "KTc2O4", "space_group": "Pmm2", "share_of_atoms": 0.175, "formation_energy_eV_per_atom": -1.683, "structure_is_by_analogy": true}], "energy_above_that_mixture_meV_per_atom": -20}, "structure": {"cell": {"a": 8.191}, "sites": [["K", "8c", 0.25, 0.25, 0.25], ["U", "4a", 0, 0, 0], ["Tc", "4b", 0.5, 0.5, 0.5], ["O", "24e", 0.2551, 0, 0]], "relaxed_in": "r²SCAN", "before_relaxation": {"source": "a calculated one from the Alexandria database", "space_group": "Fm-3m", "cell": {"a": 8.271}, "sites": [["K", "8c", 0.25, 0.25, 0.25], ["U", "4a", 0, 0, 0], ["Tc", "4b", 0.5, 0.5, 0.5], ["O", "24e", 0.255, 0, 0]]}}, "notes_on_the_results": {"notes": ["Through its 6 O, U shares corners with 6 Tc. Through its 6 O, Tc shares corners with 6 U. That count leaves out K.", "The relaxed crystal is itself among the listed phases, one from our own calculations.", "Technetium and uranium have no stable isotopes, so this crystal is radioactive.", "Spin–orbit coupling changes the gap by at most a third, and on average narrows the direct gaps by under a third of the least one, so the bands are taken not to be inverted by it.", "Without a U, the gap in r²SCAN of a compound with moments on an open d shell can be several times too narrow."]}, "run_times": {"relaxation_and_ground_state": ["The learned potential PET-OMat, first guess at the structure, which DFT may not use (10 atoms): 9 s on 4 vCPUs (Intel Xeon).", "r²SCAN single point, 10 runs: from 6 s (10 atoms, 5×5×5 k-mesh, light settings) to 27 s (20 atoms, 64 k-points, spin-polarised, light settings) on 4 vCPUs (Intel Xeon), summing to 2.5 min.", "r²SCAN single point (20 atoms, 150 k-points, spin-polarised): 8 s on 16 vCPUs (Intel Xeon).", "r²SCAN relaxation (10 atoms, 5×5×5 k-mesh, spin-polarised, 5 steps): 35 s on 4 vCPUs (Intel Xeon).", "r²SCAN single point with band energies, 3 runs (20 atoms, spin-polarised): from 7 s (75 k-points, bands at 12 k-points) to 20 s (150 k-points, bands at 67 k-points) on 16 vCPUs (Intel Xeon), summing to 39 s.", "r²SCAN+SOC single point with band energies, 2 runs (20 atoms, 75 k-points): 13 s (with a search for the band edges over many further k-points) and 16 s (bands at 12 k-points) on 16 vCPUs (AMD EPYC).", "Together these used 33 vCPU-minutes."]}}